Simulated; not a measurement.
{"formula": "CaCuGe2O6", "space_group": "C2/c", "property": "orbital make-up of the electronic states", "method": {"name": "r²SCAN+U (U = 3 eV on Cu), with Löwdin's projections of the states", "program": "our DFT code", "known_error": "In our tests on eleven compounds of Cr to Ni, VASP's U, which acts on other orbitals than our DFT code's, gave the d states 1 to 9 points more of the valence edge, in one made the lowest empty state another band's, and moved the d states' centre up by up to 0.4 eV and the anion's p down by up to 0.6 in the five where those were compared, while another choice of orbitals often changes a share by 10 to 60% of itself."}, "notes": ["Our DFT code projects the states on free atoms' orbitals, made orthogonal by Löwdin's method, and our own script averages over energy, so counts and shares are approximate.", "A shell's centre is the mean energy of the middle 80% of its filled states, over all its element's atoms, and its marks are the means around their 10% and 90% points. Its count includes its share of the bonds, so a formally empty shell has one too.", "What a shell has below the lowest energy that is counted, as in the 2s bands of N, O and F, is left out, so its count can be short.", "Energies are from the valence-band top, and states are counted down to −12 eV, or −17 for Ge 4s. A shell may have gaps between its marks, so its centre is a mean and needn't be a level. Weight in a distant band can pull a mark far out, and the centre too.", "The U lowers the filled states of the shell that it acts on and raises the empty ones, so these figures depend on its size.", "The shares of the highest filled and the lowest empty state are means over any states that are degenerate with them. Those within 0.3 eV can differ, since a flatter band nearby can outweigh that state.", "The rest of the states lies in shells that aren't named, such as most elements' outer s, or in no orbital, as between the atoms. Most metals' empty p shells aren't projected on, so their neighbours' counts and shares take in part of that weight.", "The empty d shell of Ca is projected on for the shares, and not for the counts.", "The d shell of Ca is wide enough to take in part of the neighbours' states, so its weight in the filled states can be too high.", "The remaining notes are on the crystal's structure and ground state.", "A crystal with this formula and space group has been made, but this one began from another, predicted structure, and needn't have the same arrangement of atoms.", "In our tests on ten oxides and oxychlorides of divalent Cu, the gap in r²SCAN with a U missed measured ones by 0.4 eV on average, and was from 1.0 too narrow to 0.4 too wide.", "r²SCAN+U can choose the wrong magnetic order, or give one to a crystal that really has none."], "caution": "The crystal's structure or ground state is in some doubt; see the notes after the results.", "values": {"filled_shells": {"Cu 3d": {"electrons_per_atom": 9.2, "centre_eV": -3.29, "lower_mark_eV": -5.0, "upper_mark_eV": -1.1}, "Ge 4s": {"electrons_per_atom": 0.5, "centre_eV": -7.34, "lower_mark_eV": -8.5, "upper_mark_eV": -4.8}, "Ge 4p": {"electrons_per_atom": 1.0, "centre_eV": -4.07, "lower_mark_eV": -5.9, "upper_mark_eV": -2.0}, "O 2p": {"electrons_per_atom": 5.1, "centre_eV": -2.35, "lower_mark_eV": -5.6, "upper_mark_eV": -0.6}}, "shares_within_0.3_eV_of_the_valence_band_top_percent": {"O 2p": 75, "Cu 3d": 21, "Ge 4p": 1, "Ca 3d": 1, "the rest": 3}, "shares_within_0.3_eV_of_the_conduction_band_bottom_percent": {"Cu 3d": 66, "O 2p": 21, "Ge 4p": 2, "Ge 4s": 1, "the rest": 10}, "shares_of_the_highest_filled_state_percent": {"O 2p": 78, "Cu 3d": 20, "the rest": 2}, "shares_of_the_lowest_empty_state_percent": {"Cu 3d": 64, "O 2p": 19, "Ge 4p": 2, "Ge 4s": 1, "the rest": 13}, "other_spins_edge_below_the_valence_band_top_eV": 0.27, "other_spins_edge_above_the_conduction_band_bottom_eV": 1.5, "top_and_bottom_have_opposite_spins": false}, "structure": {"cell": {"a": 10.326, "b": 9.602, "c": 5.665, "beta": 110.34}, "sites": [["Ca", "4e", 0, 0.1042, 0.25], ["Cu", "4e", 0, 0.757, 0.25], ["Ge", "8f", 0.1961, 0.415, 0.2028], ["O", "8f", 0.1157, 0.258, 0.0881], ["O", "8f", 0.1242, 0.0911, 0.6726], ["O", "8f", 0.1397, 0.4615, 0.4554]], "relaxed_in": "r²SCAN+U (U = 3 eV on Cu)", "starting_structure": "a calculated one from the Alexandria database"}, "ground_state": {"method": "r²SCAN+U", "program": "our DFT code", "energy_above_hull_meV_per_atom": 58, "magnetic_order": "ferromagnetic", "kind_of_order_is_decided_in_this_method": false}, "notes_on_the_results": {"notes": ["The remaining notes are on the crystal's structure and ground state.", "Another structure of this formula, a measured one (COD 2100248) in space group P2_1/c, lies 32 meV per atom below the crystal.", "The magnetic order is undecided, since the lowest states are too close to rank with confidence.", "The gap depends on the order: in r²SCAN+U and on the same k-points, another state, with opposed spins and no net moment, has a gap that is 0.15 eV wider.", "The electrons with a U may settle in several states, and this is the lowest that a search found in this cell."]}, "run_times": {"this_property": ["Our DFT code, r²SCAN+U single point with density of states, 2 runs (20 atoms, 80 k-points, 704-point k-mesh for the density of states, spin-polarised): 2.1 to 3.2 min each on 16 vCPUs (Intel Xeon).", "Of these, the runs added for the analysis of the shells (methods run: r²SCAN+U) used 34 vCPU-minutes.", "Of these, the runs added for the analysis of the band edges (methods run: r²SCAN+U) used 51 vCPU-minutes.", "A calculation may also rest on runs that weren't added for it."]}}